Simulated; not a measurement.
{"guest": "F", "face": "Ir(111)", "about": "F in place of Ir, from the face inwards. That bears on whether it gathers at the face of a growing film of Ir, or is buried in it. The face was cut from the crystal with a = 3.86 Å.", "method": "Plane-wave PAW DFT in VASP 6.6.1, with its usual datasets at 450 eV. rev-vdW-DF2 made the structures, from the proposals of the learned potential PET-MAD. RPBE, BEEF-vdW and r²SCAN+rVV10 are single points on those, with all lengths scaled to each one's own lattice. The face is an ideal one, in a small cell with no other defect, and energies are electronic unless they say otherwise. The slab is Ir54, 11.1 Å thick with its lowest 18 atoms held, in a cell of 0.58 nm² by 24.6 Å. Its k-mesh is 3×3 for structures and 4×4 shifted for energies, which are extrapolated from a Gaussian smearing of 0.2 eV, and have a dipole correction. The slab's runs have no spin, and each state was tested for a magnet from one start in rev-vdW-DF2. Against rev-vdW-DF2's, lengths are +0.7% in RPBE, +0.6% in BEEF-vdW, -0.4% in r²SCAN+rVV10. The guest is counted from HF less ½ H2, in the gas, and the atom that it replaces from solid Ir.", "search": "One Ir atom was replaced in each of 3 of its planes. At each site, PET-MAD relaxed 32 starts up to 1.5 Å off the site, and DFT the lowest one or two that stayed within 2.4 Å of it and left the other atoms on theirs. Any structure in which whole planes of the film had slid was set aside, even if lower, since these values are for the unfaulted film. The guest may be lower between the atoms, on top of the face, or where a neighbour has filled the site, none of which is sought here, and nor is any barrier.", "known_errors": ["Our check against measurements, mostly quoted ones, had only lone atoms in pure metals, with no halogen and only two on a lattice site. It added the interstitials' zero-point energies. For the deepest H's energy against the enthalpy of solution in the bulk, in 14 cases (H), rev-vdW-DF2 was off by a mean 0.11 eV (24% of their mean size), and by 21% in the changes between them, which met our mark. The first figure is 42% in RPBE, 52% in BEEF-vdW and 23% in r²SCAN+rVV10. For the face's state against the deepest, beside the enthalpy of segregation, in 15 cases (C, S, Si and H), rev-vdW-DF2 was off by a mean 0.29 eV (23% of their mean size), and by 56% in the changes between them, which missed our mark. The first figure is 25% in RPBE, 25% in BEEF-vdW and 30% in r²SCAN+rVV10. Those on a lattice site were off by 0.70 eV (50%) and 0.75 eV (79%), against measurements that we had marked beforehand as weak.", "In random samples, the differences between a case's states and tops moved by a mean 0.01 eV (1% of their mean size) and at most 0.10 eV, in 174 cases, with two more k-points each way in rev-vdW-DF2. Lone atoms' formation energies then moved by a mean 0.01 eV (1% of their mean size) and at most 0.14 eV, in 171 cases. The Bader charges' grid wasn't tested.", "Our DFT code, a second code with its own datasets, differed on the energies between states and tops by a mean 0.02 eV (1% of their mean size) and at most 0.14 eV, in 122 cases, and in r²SCAN+rVV10 by a mean 0.02 eV (1% of their mean size) and at most 0.15 eV, in 122 cases. It didn't repeat the formation energies.", "On lattice sites, a larger slab moved those differences in rev-vdW-DF2 by a mean 0.11 eV (13% of their mean size) and at most 0.53 eV, in 18 cases, and the formation energies by a mean 0.09 eV (5% of their mean size) and at most 0.59 eV, in 20 cases.", "Between the atoms, a larger slab moved those differences in rev-vdW-DF2 by a mean 0.08 eV (4% of their mean size) and at most 0.37 eV, in 9 cases, and the formation energies by a mean 0.05 eV (4% of their mean size) and at most 0.20 eV, in 9 cases.", "With three times the starts, on the same potential, 1 of 119 states and 1 of 15 tops were new or over 0.05 eV lower."], "sites": [{"site_under_the_outermost_atoms_Å": 0.0, "the_guest_lies": "beside or over the vacancy, rather than in it", "formation_energy_eV": {"rev-vdW-DF2": 1.66, "RPBE": 1.8, "BEEF-vdW": 1.56, "r²SCAN+rVV10": 1.62, "range": "0.24 eV, 14% of their mean size", "signs": "agree"}, "energy_over_that_at_4.4_Å_eV": {"rev-vdW-DF2": -2.9, "RPBE": -3.03, "BEEF-vdW": -2.95, "r²SCAN+rVV10": -3.01, "range": "0.13 eV, 4% of their mean size", "signs": "agree"}, "in_rev-vdW-DF2": {"move_off_the_site_Å": 2.27, "height_over_the_clean_face's_outermost_atoms_Å": 1.46, "nearest_neighbours_Å": {"Ir": [2.15, 2.15]}, "bader_charge_e": -0.57, "largest_move_of_a_film_atom_Å": 0.08, "it_and_its_neighbours_Å": "F 0.00 0.00 1.46; Ir -0.15 -1.57 0.00; Ir 1.28 0.92 0.00"}}, {"site_under_the_outermost_atoms_Å": 2.2, "the_guest_lies": "in the site", "formation_energy_eV": {"rev-vdW-DF2": 4.13, "RPBE": 4.41, "BEEF-vdW": 4.07, "r²SCAN+rVV10": 4.09, "range": "0.34 eV, 8% of their mean size", "signs": "agree"}, "energy_over_that_at_4.4_Å_eV": {"rev-vdW-DF2": -0.43, "RPBE": -0.42, "BEEF-vdW": -0.44, "r²SCAN+rVV10": -0.54, "range": "0.12 eV, 26% of their mean size", "signs": "agree"}, "in_rev-vdW-DF2": {"move_off_the_site_Å": 0.54, "height_over_the_clean_face's_outermost_atoms_Å": -2.72, "nearest_neighbours_Å": {"Ir": [2.36, 2.36, 2.36, 2.8, 2.8, 2.8, 2.8, 2.8, 2.8]}, "bader_charge_e": -0.63, "largest_move_of_a_film_atom_Å": 0.1, "it_and_its_neighbours_Å": "F 0.00 0.00 -2.72; Ir 0.00 -1.63 -4.42; Ir 1.41 0.82 -4.42; Ir -1.41 0.82 -4.42; Ir 1.38 2.38 -2.17; Ir -2.75 0.00 -2.17; Ir 2.75 0.00 -2.17; Ir -1.38 2.38 -2.17; Ir -1.37 -2.38 -2.17; Ir 1.37 -2.38 -2.17"}}, {"site_under_the_outermost_atoms_Å": 4.4, "the_guest_lies": "in the site", "formation_energy_eV": {"rev-vdW-DF2": 4.56, "RPBE": 4.83, "BEEF-vdW": 4.51, "r²SCAN+rVV10": 4.63, "range": "0.32 eV, 7% of their mean size", "signs": "agree"}, "in_rev-vdW-DF2": {"move_off_the_site_Å": 0.51, "height_over_the_clean_face's_outermost_atoms_Å": -4.91, "nearest_neighbours_Å": {"Ir": [2.39, 2.39, 2.39, 2.8, 2.8, 2.8, 2.8, 2.8, 2.8]}, "bader_charge_e": -0.64, "largest_move_of_a_film_atom_Å": 0.06, "it_and_its_neighbours_Å": "F 0.00 0.00 -4.91; Ir -1.40 0.81 -6.67; Ir 0.00 -1.62 -6.67; Ir 1.40 0.81 -6.67; Ir 1.38 2.38 -4.40; Ir 2.75 0.00 -4.40; Ir -1.38 2.38 -4.40; Ir -2.75 0.00 -4.40; Ir 1.38 -2.38 -4.40; Ir -1.38 -2.38 -4.40"}}], "run_times": ["rev-vdW-DF2 single points on a crystal at several volumes in VASP (1 atoms): 359 s on 16 vCPUs (AMD EPYC).", "RPBE single points on a crystal at several volumes in VASP (1 atoms): 35 s on 16 vCPUs (AMD EPYC).", "BEEF-vdW single points on a crystal at several volumes in VASP (1 atoms): 226 s on 16 vCPUs (Intel Xeon).", "r²SCAN+rVV10 single points on a crystal at several volumes in VASP (1 atoms): 80 s on 16 vCPUs (AMD EPYC).", "a search with the learned potential PET-MAD, 4 runs (54 atoms): 49 to 108 s each on 16 vCPUs (AMD EPYC, Intel Xeon).", "rev-vdW-DF2 relaxation of a slab in VASP, with the learned potential PET-MAD choosing the steps, 7 runs (54 atoms): 809 to 1,785 s each on 16 vCPUs (AMD EPYC).", "rev-vdW-DF2 single point on a slab in VASP, with Bader's charges by critic2, 5 runs (54 atoms): 440 to 773 s each on 16 vCPUs (AMD EPYC, Intel Xeon).", "RPBE, BEEF-vdW and r²SCAN+rVV10 single points on a slab in VASP, 4 runs (54 atoms): 1,886 to 2,793 s each on 16 vCPUs (AMD EPYC).", "rev-vdW-DF2 test for spin in VASP, 4 runs (54 atoms): 1,408 to 2,008 s each on 16 vCPUs (AMD EPYC).", "rev-vdW-DF2 relaxation of a molecule, and its single points in four functionals, in VASP, 2 runs (2 atoms): 132 to 278 s each on 16 vCPUs (AMD EPYC, Intel Xeon)."]}